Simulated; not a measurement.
{"formula": "TlCuSe", "space_group": "P4/nmm", "property": "Bader charges", "method": {"name": "r²SCAN+rVV10, with Bader's analysis of the density", "program": "our DFT code", "known_error": "In our tests on over 100 crystals, our DFT code's and VASP's mean charges of an element differed by 0.01 e in the median, and by about 0.3 e at most, in perchlorates, where our DFT code's match a calculation with all the electrons."}, "notes": ["A Bader charge is not an oxidation state: in a salt it's usually smaller, and in an alloy it also counts how the atoms share the space.", "Our own script averages the atoms' charges, and gives any maximum of the density on a bond between two like atoms of a non-metal or metalloid to those atoms.", "The values leave out spin–orbit coupling.", "The remaining notes are on the crystal's structure and ground state.", "r²SCAN+rVV10 puts Cu's and Ag's filled d levels too high, so such a compound's gap is typically 0.6 to 1.1 eV too narrow, and can close."], "caution": "The crystal's structure or ground state is in some doubt; see the notes after the results.", "values": {"mean_charges_e": {"Tl": 0.47, "Cu": 0.38, "Se": -0.85}, "mean_basin_volumes_Å3": {"Tl": 29.2, "Cu": 13.1, "Se": 24.7}}, "structure": {"origin_choice": 2, "cell": {"a": 4.008, "c": 8.336}, "sites": [["Tl", "2c", 0.25, 0.25, 0.3475], ["Cu", "2a", 0.75, 0.25, 0], ["Se", "2c", 0.25, 0.25, 0.8201]], "relaxed_in": "r²SCAN+rVV10", "starting_structure": "a calculated one from the Open Quantum Materials Database"}, "ground_state": {"method": "r²SCAN+rVV10", "program": "our DFT code", "energy_above_hull_meV_per_atom": 26, "magnetic_order": "none"}, "notes_on_the_results": {"notes": ["The remaining notes are on the crystal's structure and ground state.", "Another structure of this formula, one built by analogy with a form of TlAgSe, in space group Pnma, lies 11 meV per atom below the crystal."]}, "run_times": {"this_property": ["Our DFT code, r²SCAN+rVV10 single point with Bader charges (6 atoms, 294 k-points): 13 s on 4 vCPUs (AMD EPYC)."]}}